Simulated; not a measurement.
{"formula": "Y3ScZn2", "space_group": "Pmc2_1", "property": "magnetic ground state among collinear orders", "method": {"name": "r²SCAN", "program": "dft", "known_error": "On metals with no moment on V to Ni or in an f shell in our tests, it told rightly whether a magnet has a net moment or is an antiferromagnet in 4 of 7, gave moments to 7 of 18 that have no magnetic order, and made weak magnets' moments several times too large. Its competing phases and elements may have used any of our builds. Put on one zero, their energies agreed within 0.13 meV per atom in nine of ten, but about one magnetic run in fifty ended in another state."}, "values": {"magnetic_order": "none", "kind_of_order_is_decided_in_this_method": true, "net_moment_μB_per_formula_unit": 0.0}, "structure": {"cell": {"a": 5.01, "b": 8.972, "c": 6.528}, "sites": [["Y", "2a", 0, 0.0548, 0], ["Y", "2a", 0, 0.3395, 0.3344], ["Y", "2b", 0.5, 0.1821, 0.6793], ["Sc", "2b", 0.5, 0.4426, 0.0265], ["Zn", "2a", 0, 0.3457, 0.7937], ["Zn", "2b", 0.5, 0.1556, 0.229]], "relaxed_in": "r²SCAN", "starting_structure": "a calculated one from the Alexandria database"}, "ground_state": {"method": "r²SCAN", "program": "dft", "energy_above_hull_meV_per_atom": 14}, "notes_on_the_results": {"notes": ["No lower state came from starting with parallel or opposed spins."]}}